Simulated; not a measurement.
{"material": "amorphous Mg₀.₆Si₀.₄O₁.₀₂N₀.₂₅ on SiGe", "family": "amorphous insulators on silicon, germanium and other cubic channels", "design": {"channel": "SiGe", "host": "Mg", "guest": "Si", "share": 0.4, "nitrogen": 0.2}, "what": "one periodic stack of amorphous Mg₀.₆Si₀.₄O₁.₀₂N₀.₂₅ and SiGe(001), with two interfaces", "formula": "Mg39Ge44N20O77Si70", "method": "A stack is periodic, with two abrupt interfaces on SiGe(001), and has no native oxide, interlayer, hydrogen or fixed charge. The insulator has just enough extra anions to take the electrons of the faces' cut bonds. The channel is an unstrained, ordered cell of eight atoms, and not a random alloy. The insulator was melted and quenched between the faces by the learned potential PET-MAD, with every mass set to 25 u, under restraints that keep the channel whole, its back bonds free of anions, the anions apart and the film unpolarised. Then r²SCAN relaxed it for up to about eight steps at one k-point, with the channel's inner planes held, and lined up the two sides by the potentials at their atoms. The insulator's edges are medians over 6 cells of the glass alone, which PET-MAD quenched and r²SCAN relaxed. They are from PBE0 with 1/ε∞ of exact exchange, in one snapshot of PET-MAD's zero-point and 300 K vibrations. The channel's edges are HSE06's at r²SCAN's lattice, with the valence edge raised as spin–orbit coupling raises r²SCAN's. The code is our DFT code, but for the channel's lattice and spin–orbit shift and the glass's ε∞, which are VASP's.", "check_against_measurements": {"summary": "This method failed its check, against internal photoemission from one group on 12 channels and photoemission from seven groups on silicon. Between channels, a change in the insulator's conduction edge over the channel's valence edge was 0.68 eV off (root mean square), where 0.5 was allowed and predicting no change gives 0.70. A change of insulator was 0.69 eV off for electrons, against 0.64, and 0.87 for holes, against 0.92. Without silica, both were about twice as far off as predicting no change. Against internal photoemission, the conduction edges of insulators other than silica lay 0.5 eV too low on silicon, on average, and 0.5 eV too high on germanium. Barriers for holes were 0.7 eV too high on average, and Al₂O₃'s and HfO₂'s on silicon 0.9 to 2.3 eV too high. Nine of the alloy channels weren't compared, SiGe among them. The channel's gap, which the barrier for electrons subtracts, is unchecked, as are the density, the permittivity and the bonds.", "properties": {}}, "caveats": ["The potential feels no long-range field, and it sets where the ions near the interface end up, and so the interface's dipole. Melting eight pairs again in r²SCAN moved their mean barriers by up to 0.7 eV, and the standard errors leave that out.", "A stack has a gap if r²SCAN gives it over 0.3 eV at its one k-point. The others are averaged in, and the mean is unsound if they are the majority.", "By our own rule, a cell is partly crystallised if its cations' strongest Bragg peak is over half a perfect crystal's. Glassy ones have 0.15 to 0.4 of it, and some lie between.", "The hybrid's gaps of these glasses can miss those of real films by about 2 eV either way. Silica's is 9.9 eV against a measured 8.9 (Afanas'ev and Stesmans, 2000)."], "this_stack": {"electron_barrier_ev": null, "hole_barrier_ev": null, "r2scan_gap_at_one_k_point_ev": 0.028}, "mean_of_all_stacks": {"electron_barrier_ev": null, "hole_barrier_ev": null, "percent_with_a_gap": 30.0}, "partly_crystallised": false, "strongest_bragg_peak_of_the_cations": 0.165, "mean_atom_of_the_channel_faces": {"bonds_to_insulator_anions": 1.75, "bonds_to_insulator_cations": 0.188, "bonds_along_the_face": 0.0, "share_with_under_four_bonds": 0.188}, "largest_force_left_ev_angstrom": 0.142, "quench_ps": 14.1, "structure_from_learned_potential": {"lattice_angstrom": [[11.106, 0.0, 0.0], [0.0, 11.106, 0.0], [0.0, 0.0, 32.944]], "sites_fractional": [["Si", 0.0236, 0.0125, 0.4248], ["Ge", 0.217, 0.2282, 0.4156], ["Si", 0.0273, 0.5109, 0.4193], ["Ge", 0.2307, 0.7341, 0.4288], ["Si", 0.5243, 0.0238, 0.4201], ["Ge", 0.7327, 0.2356, 0.4213], ["Si", 0.5375, 0.5348, 0.4225], ["Ge", 0.7482, 0.7571, 0.4266], ["Si", 0.1209, 0.3773, 0.3736], ["Ge", 0.382, 0.1283, 0.3785], ["Si", 0.1227, 0.8691, 0.3811], ["Ge", 0.3789, 0.6317, 0.3823], ["Si", 0.6236, 0.3812, 0.3795], ["Ge", 0.8825, 0.1193, 0.3814], ["Si", 0.6256, 0.8788, 0.3786], ["Ge", 0.8807, 0.6293, 0.3819], ["Si", 0.998, 0.2478, 0.3365], ["Ge", 0.2484, 0.9985, 0.3387], ["Si", 0.0023, 0.75, 0.3377], ["Ge", 0.2547, 0.5043, 0.3371], ["Si", 0.5036, 0.2548, 0.3371], ["Ge", 0.7502, 0.0021, 0.3373], ["Si", 0.5028, 0.7518, 0.3379], ["Ge", 0.7524, 0.5037, 0.3382], ["Si", 0.1223, 0.125, 0.295], ["Ge", 0.3778, 0.375, 0.295], ["Si", 0.1223, 0.625, 0.295], ["Ge", 0.3778, 0.875, 0.295], ["Si", 0.6223, 0.125, 0.295], ["Ge", 0.8778, 0.375, 0.295], ["Si", 0.6223, 0.625, 0.295], ["Ge", 0.8778, 0.875, 0.295], ["Si", 0.0027, 0.0, 0.2528], ["Ge", 0.2472, 0.25, 0.2528], ["Si", 0.0027, 0.5, 0.2528], ["Ge", 0.2472, 0.75, 0.2528], ["Si", 0.5027, 0.0, 0.2528], ["Ge", 0.7472, 0.25, 0.2528], ["Si", 0.5027, 0.5, 0.2528], ["Ge", 0.7472, 0.75, 0.2528], ["Si", 0.1223, 0.375, 0.2107], ["Ge", 0.3778, 0.125, 0.2107], ["Si", 0.1223, 0.875, 0.2107], ["Ge", 0.3778, 0.625, 0.2107], ["Si", 0.6223, 0.375, 0.2107], ["Ge", 0.8778, 0.125, 0.2107], ["Si", 0.6223, 0.875, 0.2107], ["Ge", 0.8778, 0.625, 0.2107], ["Si", 0.0027, 0.25, 0.1686], ["Ge", 0.2472, 0.0, 0.1686], ["Si", 0.0027, 0.75, 0.1686], ["Ge", 0.2472, 0.5, 0.1686], ["Si", 0.5027, 0.25, 0.1686], ["Ge", 0.7472, 0.0, 0.1686], ["Si", 0.5027, 0.75, 0.1686], ["Ge", 0.7472, 0.5, 0.1686], ["Si", 0.1223, 0.125, 0.1264], ["Ge", 0.3778, 0.375, 0.1264], ["Si", 0.1223, 0.625, 0.1264], ["Ge", 0.3778, 0.875, 0.1264], ["Si", 0.6223, 0.125, 0.1264], ["Ge", 0.8778, 0.375, 0.1264], ["Si", 0.6223, 0.625, 0.1264], ["Ge", 0.8778, 0.875, 0.1264], ["Si", 0.0061, 0.0006, 0.085], ["Ge", 0.2417, 0.2534, 0.0859], ["Si", 0.0025, 0.5021, 0.0817], ["Ge", 0.2505, 0.7455, 0.0828], ["Si", 0.5058, 0.9991, 0.0832], ["Ge", 0.7496, 0.2492, 0.0823], ["Si", 0.5059, 0.4974, 0.0853], ["Ge", 0.7482, 0.7501, 0.0827], ["Si", 0.12, 0.3695, 0.0405], ["Ge", 0.3773, 0.1321, 0.0457], ["Si", 0.1179, 0.8696, 0.0424], ["Ge", 0.3898, 0.623, 0.0422], ["Si", 0.6251, 0.3798, 0.0413], ["Ge", 0.8992, 0.1359, 0.0425], ["Si", 0.6284, 0.8796, 0.0391], ["Ge", 0.8777, 0.6261, 0.0383], ["Si", 0.0267, 0.2389, 0.9916], ["Ge", 0.2201, 0.0295, 0.0091], ["Si", 0.9835, 0.7716, 0.9961], ["Ge", 0.2771, 0.4697, 0.0027], ["Si", 0.4836, 0.2665, 0.0027], ["Ge", 0.7892, 0.9942, 0.0016], ["Si", 0.5232, 0.735, 0.9986], ["Ge", 0.7391, 0.5132, 0.9925], ["O", 0.4496, 0.9563, 0.4532], ["O", 0.5268, 0.9799, 0.7803], ["N", 0.8232, 0.0757, 0.6863], ["Si", 0.3754, 0.4399, 0.932], ["O", 0.6173, 0.674, 0.6385], ["O", 0.0395, 0.7889, 0.5162], ["Si", 0.7756, 0.2928, 0.7553], ["Mg", 0.1716, 0.7629, 0.5585], ["Si", 0.9904, 0.9259, 0.5124], ["O", 0.0536, 0.805, 0.7853], ["N", 0.3213, 0.0479, 0.7218], ["Mg", 0.0689, 0.6329, 0.7948], ["O", 0.648, 0.4641, 0.8594], ["O", 0.0387, 0.0113, 0.7527], ["N", 0.068, 0.7956, 0.6088], ["O", 0.0822, 0.1959, 0.8976], ["N", 0.9343, 0.2292, 0.6207], ["Si", 0.3217, 0.899, 0.7014], ["Mg", 0.8627, 0.037, 0.747], ["O", 0.5943, 0.754, 0.7735], ["N", 0.2431, 0.5899, 0.8097], ["Mg", 0.2814, 0.5089, 0.5843], ["O", 0.0705, 0.436, 0.8864], ["O", 0.7733, 0.7069, 0.8353], ["O", 0.7743, 0.8816, 0.6338], ["Si", 0.317, 0.6828, 0.8417], ["N", 0.128, 0.1247, 0.9754], ["Mg", 0.3024, 0.3771, 0.7568], ["O", 0.5421, 0.1595, 0.9756], ["O", 0.1188, 0.6333, 0.73], ["Mg", 0.8216, 0.8849, 0.8297], ["N", 0.3876, 0.3592, 0.9772], ["N", 0.4859, 0.2534, 0.5767], ["O", 0.318, 0.5229, 0.7117], ["Si", 0.3822, 0.1691, 0.6979], ["O", 0.3508, 0.4174, 0.5392], ["Si", 0.6314, 0.1156, 0.9391], ["N", 0.9289, 0.5399, 0.8252], ["O", 0.6322, 0.6445, 0.9851], ["Mg", 0.301, 0.6551, 0.7533], ["Mg", 0.2428, 0.0169, 0.5539], ["Si", 0.886, 0.3707, 0.4914], ["Si", 0.9435, 0.1376, 0.661], ["N", 0.8928, 0.3055, 0.8667], ["O", 0.7562, 0.9323, 0.7771], ["O", 0.0473, 0.7248, 0.9558], ["O", 0.8074, 0.8918, 0.8942], ["Mg", 0.4054, 0.0023, 0.6281], ["O", 0.2391, 0.3357, 0.5982], ["Mg", 0.5841, 0.7443, 0.8318], ["Si", 0.3375, 0.2882, 0.5648], ["Mg", 0.9759, 0.1742, 0.8276], ["N", 0.964, 0.3228, 0.9565], ["O", 0.429, 0.2817, 0.728], ["Mg", 0.3918, 0.8312, 0.4856], ["Mg", 0.0443, 0.6164, 0.6159], ["O", 0.4892, 0.1239, 0.6669], ["O", 0.8645, 0.6504, 0.5753], ["Si", 0.5529, 0.0405, 0.825], ["O", 0.2958, 0.0976, 0.9114], ["Si", 0.7895, 0.5256, 0.5637], ["O", 0.6278, 0.929, 0.8487], ["O", 0.0461, 0.1997, 0.6912], ["O", 0.6725, 0.3203, 0.6258], ["Si", 0.5404, 0.5984, 0.6081], ["O", 0.7726, 0.3026, 0.4678], ["O", 0.6992, 0.3715, 0.7897], ["Mg", 0.7072, 0.294, 0.856], ["O", 0.1159, 0.9609, 0.9086], ["Si", 0.9922, 0.3132, 0.9071], ["O", 0.1248, 0.6063, 0.4374], ["N", 0.8396, 0.4992, 0.5152], ["O", 0.3347, 0.8179, 0.7426], ["Mg", 0.0549, 0.8029, 0.7232], ["Mg", 0.9225, 0.131, 0.5562], ["O", 0.6064, 0.2081, 0.9026], ["Mg", 0.4318, 0.7002, 0.9138], ["N", 0.9952, 0.9972, 0.6458], ["N", 0.5213, 0.9367, 0.5848], ["Si", 0.8043, 0.2894, 0.6041], ["O", 0.4953, 0.4876, 0.4668], ["O", 0.7581, 0.1946, 0.5684], ["O", 0.8806, 0.9513, 0.5438], ["O", 0.8739, 0.1962, 0.7765], ["O", 0.4347, 0.7842, 0.9652], ["N", 0.1185, 0.1192, 0.439], ["O", 0.2279, 0.9984, 0.6133], ["O", 0.6276, 0.9193, 0.7094], ["Si", 0.0663, 0.9469, 0.7964], ["O", 0.3463, 0.8254, 0.8328], ["Mg", 0.1166, 0.618, 0.9122], ["Mg", 0.0109, 0.3049, 0.7476], ["Mg", 0.8838, 0.8287, 0.5898], ["O", 0.4572, 0.631, 0.8469], ["O", 0.1463, 0.3935, 0.7283], ["Mg", 0.6017, 0.8378, 0.6539], ["O", 0.8933, 0.882, 0.9797], ["O", 0.0834, 0.0353, 0.5261], ["O", 0.2454, 0.3056, 0.461], ["O", 0.5934, 0.9781, 0.926], ["O", 0.6351, 0.6352, 0.4381], ["N", 0.63, 0.516, 0.5695], ["Mg", 0.2362, 0.4035, 0.8371], ["Si", 0.631, 0.8841, 0.7568], ["O", 0.6158, 0.169, 0.8222], ["O", 0.422, 0.0591, 0.8452], ["O", 0.5255, 0.7558, 0.5184], ["N", 0.0832, 0.3289, 0.8101], ["Mg", 0.5996, 0.104, 0.5707], ["O", 0.2764, 0.1828, 0.5371], ["Si", 0.123, 0.9119, 0.636], ["N", 0.3179, 0.8558, 0.5401], ["O", 0.2904, 0.253, 0.6712], ["Mg", 0.1406, 0.0585, 0.7083], ["O", 0.6202, 0.1254, 0.4363], ["O", 0.4206, 0.8713, 0.6668], ["Si", 0.8648, 0.9326, 0.6685], ["O", 0.8512, 0.4253, 0.5928], ["O", 0.3972, 0.3624, 0.807], ["Si", 0.4564, 0.8178, 0.5598], ["O", 0.2502, 0.5114, 0.9488], ["O", 0.1275, 0.505, 0.6565], ["Si", 0.6638, 0.8844, 0.8965], ["Mg", 0.7465, 0.5243, 0.8117], ["Mg", 0.3448, 0.9469, 0.7836], ["O", 0.2685, 0.6818, 0.8892], ["O", 0.9613, 0.9941, 0.8275], ["Mg", 0.4792, 0.4591, 0.8493], ["Mg", 0.3979, 0.4021, 0.6748], ["Mg", 0.2725, 0.9622, 0.8655], ["O", 0.831, 0.5919, 0.9049], ["N", 0.4645, 0.4705, 0.6232], ["Si", 0.5588, 0.3731, 0.598], ["O", 0.4847, 0.5314, 0.9241], ["O", 0.1936, 0.9956, 0.8129], ["O", 0.1335, 0.5889, 0.5641], ["Mg", 0.9881, 0.6196, 0.5281], ["O", 0.4352, 0.6834, 0.5857], ["N", 0.1769, 0.8837, 0.6843], ["Mg", 0.5421, 0.2759, 0.7771], ["O", 0.9737, 0.4242, 0.4539], ["O", 0.8975, 0.8411, 0.7042], ["O", 0.3586, 0.366, 0.8892], ["Mg", 0.6449, 0.0973, 0.6946], ["O", 0.6652, 0.2148, 0.7367], ["Mg", 0.6599, 0.5705, 0.9076], ["Mg", 0.368, 0.3904, 0.4849], ["Mg", 0.9749, 0.8545, 0.9129], ["Si", 0.1665, 0.5174, 0.704], ["Si", 0.1554, 0.0934, 0.9234], ["Mg", 0.5863, 0.5924, 0.5094], ["Si", 0.8838, 0.642, 0.8631], ["Mg", 0.1324, 0.1973, 0.4982], ["O", 0.7633, 0.0944, 0.9593], ["Si", 0.9885, 0.4071, 0.8403], ["O", 0.8608, 0.3784, 0.7296], ["O", 0.0028, 0.7229, 0.873], ["O", 0.9566, 0.9496, 0.4635], ["O", 0.6018, 0.7526, 0.8975], ["Mg", 0.1348, 0.3063, 0.6459], ["O", 0.9674, 0.2677, 0.5141], ["Mg", 0.4227, 0.1908, 0.8858]]}, "structure_after_r2scan": {"lattice_angstrom": [[11.106, 0.0, 0.0], [0.0, 11.106, 0.0], [0.0, 0.0, 32.944]], "sites_fractional": [["Si", 0.0158, 0.0029, 0.4238], ["Ge", 0.2106, 0.2212, 0.4174], ["Si", 0.0335, 0.5057, 0.4215], ["Ge", 0.234, 0.7288, 0.4273], ["Si", 0.5272, 0.0197, 0.4211], ["Ge", 0.7277, 0.2356, 0.4189], ["Si", 0.5217, 0.5284, 0.4225], ["Ge", 0.7404, 0.7452, 0.4371], ["Si", 0.1184, 0.3728, 0.3729], ["Ge", 0.3793, 0.1233, 0.3786], ["Si", 0.1187, 0.8611, 0.3811], ["Ge", 0.3783, 0.6313, 0.3795], ["Si", 0.6158, 0.3791, 0.3794], ["Ge", 0.878, 0.118, 0.3811], ["Si", 0.6314, 0.868, 0.3802], ["Ge", 0.8781, 0.6305, 0.384], ["Si", 0.9953, 0.2439, 0.3364], ["Ge", 0.2443, 0.9939, 0.3392], ["Si", 0.9987, 0.746, 0.3375], ["Ge", 0.2523, 0.5017, 0.3369], ["Si", 0.4997, 0.2519, 0.337], ["Ge", 0.7466, 0.9982, 0.3376], ["Si", 0.504, 0.7533, 0.3376], ["Ge", 0.7512, 0.5022, 0.3395], ["Si", 0.1223, 0.125, 0.295], ["Ge", 0.3778, 0.375, 0.295], ["Si", 0.1223, 0.625, 0.295], ["Ge", 0.3778, 0.875, 0.295], ["Si", 0.6223, 0.125, 0.295], ["Ge", 0.8778, 0.375, 0.295], ["Si", 0.6223, 0.625, 0.295], ["Ge", 0.8778, 0.875, 0.295], ["Si", 0.0027, 0.0, 0.2528], ["Ge", 0.2472, 0.25, 0.2528], ["Si", 0.0027, 0.5, 0.2528], ["Ge", 0.2472, 0.75, 0.2528], ["Si", 0.5027, 0.0, 0.2528], ["Ge", 0.7472, 0.25, 0.2528], ["Si", 0.5027, 0.5, 0.2528], ["Ge", 0.7472, 0.75, 0.2528], ["Si", 0.1223, 0.375, 0.2107], ["Ge", 0.3778, 0.125, 0.2107], ["Si", 0.1223, 0.875, 0.2107], ["Ge", 0.3778, 0.625, 0.2107], ["Si", 0.6223, 0.375, 0.2107], ["Ge", 0.8778, 0.125, 0.2107], ["Si", 0.6223, 0.875, 0.2107], ["Ge", 0.8778, 0.625, 0.2107], ["Si", 0.0027, 0.25, 0.1686], ["Ge", 0.2472, 0.0, 0.1686], ["Si", 0.0027, 0.75, 0.1686], ["Ge", 0.2472, 0.5, 0.1686], ["Si", 0.5027, 0.25, 0.1686], ["Ge", 0.7472, 0.0, 0.1686], ["Si", 0.5027, 0.75, 0.1686], ["Ge", 0.7472, 0.5, 0.1686], ["Si", 0.1223, 0.125, 0.1264], ["Ge", 0.3778, 0.375, 0.1264], ["Si", 0.1223, 0.625, 0.1264], ["Ge", 0.3778, 0.875, 0.1264], ["Si", 0.6223, 0.125, 0.1264], ["Ge", 0.8778, 0.375, 0.1264], ["Si", 0.6223, 0.625, 0.1264], ["Ge", 0.8778, 0.875, 0.1264], ["Si", 0.0038, 0.0024, 0.0851], ["Ge", 0.2388, 0.2555, 0.0863], ["Si", 0.0035, 0.5011, 0.0828], ["Ge", 0.2486, 0.747, 0.0835], ["Si", 0.504, 0.0007, 0.0839], ["Ge", 0.7496, 0.2489, 0.0834], ["Si", 0.5011, 0.5009, 0.0855], ["Ge", 0.7449, 0.7535, 0.0831], ["Si", 0.1179, 0.3706, 0.0403], ["Ge", 0.3757, 0.1335, 0.0463], ["Si", 0.1192, 0.8719, 0.0423], ["Ge", 0.3821, 0.6229, 0.0421], ["Si", 0.6169, 0.3728, 0.0428], ["Ge", 0.8938, 0.1353, 0.0426], ["Si", 0.6252, 0.8822, 0.0393], ["Ge", 0.8897, 0.6368, 0.04], ["Si", 0.0184, 0.2411, 0.9942], ["Ge", 0.216, 0.0361, 0.0101], ["Si", 0.9848, 0.7812, 0.9953], ["Ge", 0.2729, 0.4703, 0.0021], ["Si", 0.4758, 0.2673, 0.0025], ["Ge", 0.7841, 0.995, 0.002], ["Si", 0.5159, 0.7386, 0.0017], ["Ge", 0.7229, 0.5347, 0.0091], ["O", 0.453, 0.9615, 0.4563], ["O", 0.5148, 0.9924, 0.7808], ["N", 0.8189, 0.0581, 0.685], ["Si", 0.3738, 0.4461, 0.9315], ["O", 0.5903, 0.6492, 0.6438], ["O", 0.0203, 0.7784, 0.5156], ["Si", 0.7642, 0.3117, 0.7501], ["Mg", 0.1526, 0.7501, 0.5572], ["Si", 0.9679, 0.9143, 0.511], ["O", 0.0292, 0.8174, 0.7824], ["N", 0.309, 0.0413, 0.7194], ["Mg", 0.0455, 0.6696, 0.8137], ["O", 0.6345, 0.461, 0.8559], ["O", 0.0217, 0.041, 0.7549], ["N", 0.056, 0.7772, 0.6092], ["O", 0.0757, 0.2075, 0.9017], ["N", 0.8801, 0.187, 0.6102], ["Si", 0.3037, 0.8914, 0.7006], ["Mg", 0.8422, 0.0709, 0.7473], ["O", 0.5856, 0.7668, 0.7748], ["N", 0.2181, 0.61, 0.8113], ["Mg", 0.2452, 0.4858, 0.5869], ["O", 0.0458, 0.4474, 0.8916], ["O", 0.7528, 0.7139, 0.8367], ["O", 0.7416, 0.8636, 0.6357], ["Si", 0.3082, 0.6881, 0.8425], ["N", 0.12, 0.1275, 0.9773], ["Mg", 0.296, 0.3526, 0.7469], ["O", 0.5386, 0.16, 0.9772], ["O", 0.1108, 0.6213, 0.7221], ["Mg", 0.8066, 0.8922, 0.8287], ["N", 0.3848, 0.3626, 0.9766], ["N", 0.4593, 0.2577, 0.5661], ["O", 0.3083, 0.5063, 0.7098], ["Si", 0.3778, 0.157, 0.6948], ["O", 0.3052, 0.4179, 0.5344], ["Si", 0.6247, 0.1146, 0.9402], ["N", 0.9048, 0.5427, 0.8287], ["O", 0.6279, 0.6459, 0.9874], ["Mg", 0.2708, 0.6474, 0.7519], ["Mg", 0.2163, 0.0105, 0.553], ["Si", 0.8723, 0.3713, 0.4909], ["Si", 0.9238, 0.1127, 0.6507], ["N", 0.8797, 0.3071, 0.8707], ["O", 0.7466, 0.9495, 0.7764], ["O", 0.0413, 0.7281, 0.9548], ["O", 0.7926, 0.8936, 0.8945], ["Mg", 0.3907, 0.9885, 0.6254], ["O", 0.2178, 0.3103, 0.5933], ["Mg", 0.5452, 0.762, 0.8312], ["Si", 0.3109, 0.2823, 0.5557], ["Mg", 0.9592, 0.1848, 0.8283], ["N", 0.948, 0.3236, 0.9605], ["O", 0.4348, 0.2647, 0.7248], ["Mg", 0.3782, 0.8326, 0.4822], ["Mg", 0.0129, 0.5987, 0.6143], ["O", 0.4788, 0.109, 0.6627], ["O", 0.8471, 0.6374, 0.5789], ["Si", 0.5401, 0.0555, 0.8253], ["O", 0.2861, 0.0982, 0.9138], ["Si", 0.7693, 0.5158, 0.5642], ["O", 0.6174, 0.946, 0.8489], ["O", 0.0417, 0.1714, 0.6728], ["O", 0.6365, 0.3055, 0.6192], ["Si", 0.5195, 0.591, 0.6077], ["O", 0.7636, 0.3113, 0.4638], ["O", 0.6724, 0.3983, 0.7764], ["Mg", 0.6969, 0.2952, 0.8612], ["O", 0.1014, 0.9683, 0.9089], ["Si", 0.978, 0.3182, 0.9111], ["O", 0.149, 0.5831, 0.4403], ["N", 0.8206, 0.4949, 0.5158], ["O", 0.3183, 0.8102, 0.7418], ["Mg", 0.0348, 0.7815, 0.7212], ["Mg", 0.8879, 0.1211, 0.5499], ["O", 0.5981, 0.2075, 0.9042], ["Mg", 0.4148, 0.712, 0.9175], ["N", 0.9652, 0.963, 0.6384], ["N", 0.4868, 0.9441, 0.5736], ["Si", 0.7652, 0.272, 0.596], ["O", 0.4558, 0.4929, 0.4648], ["O", 0.7202, 0.1989, 0.5548], ["O", 0.8531, 0.9346, 0.5408], ["O", 0.8575, 0.2269, 0.7791], ["O", 0.4301, 0.7917, 0.9683], ["N", 0.1121, 0.1097, 0.4381], ["O", 0.2095, 0.9825, 0.6125], ["O", 0.6116, 0.9223, 0.7103], ["Si", 0.0495, 0.9588, 0.7949], ["O", 0.3559, 0.8287, 0.8343], ["Mg", 0.1105, 0.6156, 0.9134], ["Mg", 0.9948, 0.342, 0.7565], ["Mg", 0.8581, 0.8233, 0.5905], ["O", 0.442, 0.6226, 0.8454], ["O", 0.1319, 0.3775, 0.724], ["Mg", 0.5833, 0.8093, 0.6641], ["O", 0.8884, 0.8845, 0.9796], ["O", 0.0559, 0.0258, 0.5254], ["O", 0.2201, 0.3098, 0.4608], ["O", 0.5813, 0.9794, 0.9275], ["O", 0.626, 0.618, 0.4406], ["N", 0.609, 0.5127, 0.5683], ["Mg", 0.2207, 0.4248, 0.8254], ["Si", 0.6211, 0.8966, 0.758], ["O", 0.603, 0.1852, 0.8215], ["O", 0.4108, 0.0714, 0.8465], ["O", 0.5038, 0.745, 0.5149], ["N", 0.065, 0.342, 0.8139], ["Mg", 0.5631, 0.1118, 0.5564], ["O", 0.2545, 0.1685, 0.5313], ["Si", 0.1073, 0.8969, 0.6362], ["N", 0.298, 0.8487, 0.5376], ["O", 0.2893, 0.2522, 0.6714], ["Mg", 0.1256, 0.0589, 0.7081], ["O", 0.6236, 0.1211, 0.4354], ["O", 0.4027, 0.8603, 0.6659], ["Si", 0.8413, 0.9105, 0.6688], ["O", 0.8239, 0.4079, 0.5918], ["O", 0.3756, 0.3694, 0.7997], ["Si", 0.438, 0.8075, 0.5554], ["O", 0.2457, 0.514, 0.9483], ["O", 0.1247, 0.4872, 0.651], ["Si", 0.6489, 0.8908, 0.8956], ["Mg", 0.7261, 0.536, 0.808], ["Mg", 0.3342, 0.9432, 0.7812], ["O", 0.2576, 0.6944, 0.8899], ["O", 0.9493, 0.0028, 0.8286], ["Mg", 0.467, 0.4514, 0.8423], ["Mg", 0.4012, 0.3965, 0.6721], ["Mg", 0.2651, 0.9693, 0.8651], ["O", 0.8034, 0.6037, 0.9079], ["N", 0.434, 0.4645, 0.6174], ["Si", 0.5295, 0.3701, 0.5907], ["O", 0.477, 0.5461, 0.9275], ["O", 0.1836, 0.9863, 0.8119], ["O", 0.1086, 0.5775, 0.5632], ["Mg", 0.964, 0.6122, 0.528], ["O", 0.428, 0.6911, 0.5866], ["N", 0.1553, 0.88, 0.6853], ["Mg", 0.5388, 0.2777, 0.7725], ["O", 0.9713, 0.4334, 0.4579], ["O", 0.8787, 0.8124, 0.7012], ["O", 0.3646, 0.3711, 0.8891], ["Mg", 0.6381, 0.0935, 0.6893], ["O", 0.6725, 0.2089, 0.7329], ["Mg", 0.6336, 0.5822, 0.9001], ["Mg", 0.2915, 0.4524, 0.4793], ["Mg", 0.962, 0.8604, 0.9116], ["Si", 0.1587, 0.5022, 0.6992], ["Si", 0.1445, 0.0986, 0.9249], ["Mg", 0.5658, 0.5806, 0.5069], ["Si", 0.8572, 0.6455, 0.8653], ["Mg", 0.1103, 0.1915, 0.4967], ["O", 0.7576, 0.0932, 0.9594], ["Si", 0.9704, 0.4151, 0.8454], ["O", 0.8571, 0.3878, 0.7241], ["O", 0.9839, 0.7242, 0.8715], ["O", 0.9436, 0.94, 0.4615], ["O", 0.5774, 0.7635, 0.8951], ["Mg", 0.1387, 0.2894, 0.6442], ["O", 0.9486, 0.2623, 0.512], ["Mg", 0.4114, 0.1954, 0.8892]]}, "definitions": "The barrier for holes is the channel's valence edge less the insulator's, and that for electrons is the insulator's conduction edge less the channel's. By our own rule, the glass's valence edge passes over one filled level for every 20 anions, which in oxides usually puts it 0.2 to 0.7 eV under the highest, and with nitrogen can put it further. Its conduction edge passes over up to as many empty levels that are spread over fewer than ten atoms.", "notes_on_the_results": {"why_null": "Most of this design's stacks have no gap, so charge can cross their interfaces and pin the line-up. The mean barriers are left null, as are those of each stack with no gap."}, "run_times": ["r²SCAN and HSE06 on the channel's crystal in our DFT code (8 atoms): 40 s on 16 vCPUs (AMD EPYC).", "melt, quench and vibrations of the glass with PET-MAD, 6 runs (125 atoms): 2,626 to 3,524 s each on 4 vCPUs (AMD EPYC).", "r²SCAN relaxation of the glass in our DFT code, 6 runs (125 atoms): 134 to 455 s each on 16 vCPUs (AMD EPYC, Intel Xeon).", "levels of the glass in our DFT code, once with HSE06 and twice with dielectric-dependent PBE0, 6 runs (125 atoms): 234 to 472 s each on 16 vCPUs (AMD EPYC, Intel Xeon).", "melt and quench of the insulator on the channel with PET-MAD, 10 runs (250 atoms): 728 to 2,242 s each on 16 vCPUs (AMD EPYC, Intel Xeon).", "r²SCAN relaxation of the stack in our DFT code, 10 runs (250 atoms): 148 to 385 s each on 16 vCPUs (AMD EPYC, Intel Xeon)."]}